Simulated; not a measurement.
{"formula": "Ag2ZnIn2S5", "space_group": "Cm", "property": "Bader charges", "method": {"name": "r²SCAN, with Bader's analysis of the density", "program": "our DFT code", "known_error": "In our tests on over 100 crystals, our DFT code's and VASP's mean charges of an element differed by 0.01 e in the median, and by about 0.3 e at most, in perchlorates, where our DFT code's match a calculation with all the electrons."}, "notes": ["A Bader charge is not an oxidation state: in a salt it's usually smaller, and in an alloy it also counts how the atoms share the space.", "Our own script averages the atoms' charges, and gives any maximum of the density on a bond between two like atoms of a non-metal or metalloid to those atoms.", "The remaining notes are on the crystal's structure and ground state.", "r²SCAN puts Cu's and Ag's filled d levels too high, so such a compound's gap is typically 0.6 to 1.1 eV too narrow, and can close."], "values": {"mean_charges_e": {"Ag": 0.42, "Zn": 0.97, "In": 1.35, "S": -0.9}, "mean_basin_volumes_Å3": {"Ag": 22.4, "Zn": 13.6, "In": 18.9, "S": 27.7}}, "structure": {"cell": {"a": 20.968, "b": 3.983, "c": 5.85, "beta": 106.11}, "sites": [["Ag", "2a", 0, 0, 0], ["Ag", "2a", 0.2121, 0, 0.2053], ["Zn", "2a", 0.4121, 0, 0.4126], ["In", "2a", 0.6036, 0, 0.6119], ["In", "2a", 0.8095, 0, 0.8001], ["S", "2a", 0.1068, 0, 0.8678], ["S", "2a", 0.3171, 0, 0.0668], ["S", "2a", 0.5037, 0, 0.2748], ["S", "2a", 0.7065, 0, 0.4745], ["S", "2a", 0.9033, 0, 0.6208]], "relaxed_in": "r²SCAN", "starting_structure": "a calculated one, made by putting other elements into a structure from the Materials Project or the Crystallography Open Database and relaxing it with the learned potential PET-OMat"}, "ground_state": {"method": "r²SCAN", "program": "our DFT code", "energy_above_hull_meV_per_atom": 21, "magnetic_order": "none"}, "run_times": {"this_property": ["Our DFT code, r²SCAN single point with Bader charges (10 atoms, 160 k-points): 39 s on 4 vCPUs (Intel Xeon)."]}}